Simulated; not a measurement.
{"series": "cyclo[CCHCHCHCH]* → CHCHCHCCH*, on the clean faces of conductors", "what_changes": "the face", "about": "These values are gathered from the members' own records, and the series may have further members that aren't given here. A pair of members is compared in the methods that have both. The methods disagree on it if two put it in opposite orders, each by more than any stated margin, and it's otherwise too close to tell if one is within that margin. Signs are counted likewise. A percentage is null where the mean size is within the margin. Agreement between methods doesn't show that they're right.", "quantities": [{"quantity": "the reaction's energy, in eV", "methods_and_checks": ["Plane-wave PAW DFT. rev-vdW-DF2 made the structures and vibrations, from starts that learned potentials proposed, and r²SCAN+rVV10, optB88-vdW and RPBE are single points on those structures. optB88-vdW is close kin to rev-vdW-DF2, so their agreement shows little, and RPBE has no dispersion, so it binds large fragments too weakly. A star marks what is adsorbed. Each fragment is alone in its cell on a clean face, where a film that grows is crowded and rough. Energies are electronic, with no zero-point energy unless they say so. Against 9 binding energies of H, O and small molecules on Ru, Rh and Ir, derived from measurements, the mean absolute error was 0.33 eV (29% of the mean size) in rev-vdW-DF2, 0.49 (43%) in r²SCAN+rVV10, 0.33 (29%) in optB88-vdW and 0.29 (25%) in RPBE. In rev-vdW-DF2, all of them were too strong. RPBE's error is mostly that of NH₃ and two alkanes, which it binds too weakly or not at all. In rev-vdW-DF2, 7 differences between them of over 0.2 eV (0.61 on average) were 25% off, and 100% had the right sign. So rev-vdW-DF2 missed our pass mark (0.2 eV and 25%, with differences under 50% off and 85% right in sign). Trends between faces are barely tested. No measured case had a halogen, a precursor or a large ligand, or was on Mo or a compound."], "members": [{"member": "CoSi₂(110)", "rev-vdW-DF2": -0.42, "r²SCAN+rVV10": -0.64, "optB88-vdW": -0.43, "RPBE": -0.25}, {"member": "Cu(111)", "rev-vdW-DF2": 0.78, "r²SCAN+rVV10": 0.66, "optB88-vdW": 0.81, "RPBE": 0.74}, {"member": "HfN(100)", "rev-vdW-DF2": 1.17, "r²SCAN+rVV10": 1.18, "optB88-vdW": 1.04, "RPBE": 0.91}, {"member": "IrSi(011)", "rev-vdW-DF2": 0.16, "r²SCAN+rVV10": 0.17, "optB88-vdW": 0.14, "RPBE": 0.33}, {"member": "MnP-type RhSi(011)", "rev-vdW-DF2": 0.63, "r²SCAN+rVV10": 0.63, "optB88-vdW": 0.65, "RPBE": 0.83}, {"member": "NiAl(100)", "rev-vdW-DF2": -0.19, "r²SCAN+rVV10": -0.09, "optB88-vdW": -0.33, "RPBE": -0.27}, {"member": "NiSi₂(111)", "rev-vdW-DF2": 0.74, "r²SCAN+rVV10": 0.75, "optB88-vdW": 0.71, "RPBE": 0.85}, {"member": "Ru(10-11)", "rev-vdW-DF2": -0.46, "r²SCAN+rVV10": -0.54, "optB88-vdW": -0.4, "RPBE": -0.42}, {"member": "RuAl(100)", "rev-vdW-DF2": 0.77, "r²SCAN+rVV10": 0.73, "optB88-vdW": 0.73, "RPBE": 0.94}], "agreement": {"margin": 0.05, "all methods but RPBE": {"on_each_member's_sign": {"agree": 9, "disagree": 0}, "on_each_pair's_order": {"agree": 31, "disagree": 2, "too_close_to_tell": 3}}, "all methods": {"on_each_member's_sign": {"agree": 9, "disagree": 0}, "on_each_pair's_order": {"agree": 28, "disagree": 4, "too_close_to_tell": 4}}, "r²SCAN+rVV10 against rev-vdW-DF2": {"on_each_member's_sign": {"agree": 9, "disagree": 0}, "on_each_pair's_order": {"agree": 31, "disagree": 0, "too_close_to_tell": 5}, "mean_difference": -0.0367, "mean_absolute_difference_as_percent_of_the_mean_size": 11.1, "mean_absolute_difference_in_changes_between_members_as_percent_of_their_mean_size": 15.1}, "optB88-vdW against rev-vdW-DF2": {"on_each_member's_sign": {"agree": 9, "disagree": 0}, "on_each_pair's_order": {"agree": 32, "disagree": 0, "too_close_to_tell": 4}, "mean_difference": -0.0289, "mean_absolute_difference_as_percent_of_the_mean_size": 9.0, "mean_absolute_difference_in_changes_between_members_as_percent_of_their_mean_size": 11.3}, "RPBE against rev-vdW-DF2": {"on_each_member's_sign": {"agree": 9, "disagree": 0}, "on_each_pair's_order": {"agree": 28, "disagree": 1, "too_close_to_tell": 7}, "mean_difference": 0.0533, "mean_absolute_difference_as_percent_of_the_mean_size": 23.3, "mean_absolute_difference_in_changes_between_members_as_percent_of_their_mean_size": 24.9}}}, {"quantity": "the barrier, as the rise from the reactants to the highest of them, the top and the products, in eV", "methods_and_checks": ["Plane-wave PAW DFT. rev-vdW-DF2 made the structures and vibrations, from starts that learned potentials proposed, and r²SCAN+rVV10, optB88-vdW and RPBE are single points on those structures. optB88-vdW is close kin to rev-vdW-DF2, so their agreement shows little, and RPBE has no dispersion, so it binds large fragments too weakly. A star marks what is adsorbed. Each fragment is alone in its cell on a clean face, where a film that grows is crowded and rough. Energies are electronic, with no zero-point energy unless they say so. Against 15 barriers of small molecules on Ru, Rh, Ir and NiAl, derived from measurements (three are those of functionals that match molecular beams, one of them RPBE), the mean absolute error was 0.41 eV (46% of the mean size) in rev-vdW-DF2, 0.50 (55%) in r²SCAN+rVV10, 0.35 (39%) in optB88-vdW and 0.16 (18%) in RPBE. On average rev-vdW-DF2 put the 7 from the gas 0.56 eV (77%) too low, the 5 splittings on the surface 0.29 eV (31%) too low and the 3 recombinations 0.28 eV (22%) too high. In rev-vdW-DF2, 29 differences between them of over 0.2 eV (0.87 on average) were 58% off, and 86% had the right sign. So rev-vdW-DF2 missed our pass mark (0.2 eV and 25%, with differences under 50% off and 85% right in sign). RPBE met it. Trends between faces are barely tested. No measured case had a halogen, a precursor or a large ligand, or was on Mo or a silicide."], "members": [{"member": "CoSi₂(110)", "note": "The saddle's mode hardly changes the reacting C–C distance, so it's mainly another motion, such as a turn, a slide or an approach to the slab.", "rev-vdW-DF2": 1.17, "r²SCAN+rVV10": 1.1, "optB88-vdW": 1.17, "RPBE": 1.31}, {"member": "Cu(111)", "rev-vdW-DF2": 1.76, "r²SCAN+rVV10": 1.69, "optB88-vdW": 1.83, "RPBE": 1.91}, {"member": "HfN(100)", "rev-vdW-DF2": 1.93, "r²SCAN+rVV10": 1.88, "optB88-vdW": 1.87, "RPBE": 2.01}, {"member": "IrSi(011)", "rev-vdW-DF2": 1.06, "r²SCAN+rVV10": 1.1, "optB88-vdW": 1.03, "RPBE": 1.04}, {"member": "MnP-type RhSi(011)", "rev-vdW-DF2": 1.43, "r²SCAN+rVV10": 1.47, "optB88-vdW": 1.42, "RPBE": 1.34}, {"member": "NiAl(100)", "rev-vdW-DF2": 1.48, "r²SCAN+rVV10": 1.61, "optB88-vdW": 1.41, "RPBE": 1.52}, {"member": "NiSi₂(111)", "rev-vdW-DF2": 1.97, "r²SCAN+rVV10": 2.05, "optB88-vdW": 1.89, "RPBE": 2.0}, {"member": "Ru(10-11)", "rev-vdW-DF2": 0.46, "r²SCAN+rVV10": 0.48, "optB88-vdW": 0.49, "RPBE": 0.47}, {"member": "RuAl(100)", "rev-vdW-DF2": 1.89, "r²SCAN+rVV10": 2.02, "optB88-vdW": 1.8, "RPBE": 1.92}], "agreement": {"margin": 0.05, "all methods but RPBE": {"on_each_member's_sign": {"agree": 9, "disagree": 0}, "on_each_pair's_order": {"agree": 29, "disagree": 1, "too_close_to_tell": 6}}, "all methods": {"on_each_member's_sign": {"agree": 9, "disagree": 0}, "on_each_pair's_order": {"agree": 28, "disagree": 1, "too_close_to_tell": 7}}, "r²SCAN+rVV10 against rev-vdW-DF2": {"on_each_member's_sign": {"agree": 9, "disagree": 0}, "on_each_pair's_order": {"agree": 31, "disagree": 0, "too_close_to_tell": 5}, "mean_difference": 0.0278, "mean_absolute_difference_as_percent_of_the_mean_size": 4.8, "mean_absolute_difference_in_changes_between_members_as_percent_of_their_mean_size": 16.1}, "optB88-vdW against rev-vdW-DF2": {"on_each_member's_sign": {"agree": 9, "disagree": 0}, "on_each_pair's_order": {"agree": 31, "disagree": 0, "too_close_to_tell": 5}, "mean_difference": -0.0267, "mean_absolute_difference_as_percent_of_the_mean_size": 3.3, "mean_absolute_difference_in_changes_between_members_as_percent_of_their_mean_size": 11.1}, "RPBE against rev-vdW-DF2": {"on_each_member's_sign": {"agree": 9, "disagree": 0}, "on_each_pair's_order": {"agree": 31, "disagree": 0, "too_close_to_tell": 5}, "mean_difference": 0.0411, "mean_absolute_difference_as_percent_of_the_mean_size": 4.5, "mean_absolute_difference_in_changes_between_members_as_percent_of_their_mean_size": 15.3}}}]}